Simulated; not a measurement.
{"formula": "K2BaZn3F12", "space_group": "R-3m", "property": "relaxed structure and formation energy", "method": {"name": "r²SCAN", "program": "dft", "known_error": "On oxides and halides in our tests, it missed measured formation enthalpies by 0.07 eV per atom and volumes by 1% on average. Its competing phases and elements may have used any of our builds. Put on one zero, their energies agreed within 0.13 meV per atom in nine of ten, but about one magnetic run in fifty ended in another state."}, "notes": ["A learned potential took the relaxation's first steps, and DFT finished it. No distortion of lower symmetry was looked for, except any that an order of spins or orbitals brings, so the crystal may be unstable against one.", "The hull is built from a list of measured and predicted phases of these elements, in the same method. Most of those were relaxed by a learned potential and then loosely by DFT, which in a few left the potential's cell as it was.", "A label such as F1 counts that element's sites, in the structure's order.", "The formation energy is relative to bcc K, bcc Ba, hcp Zn and F₂ molecules.", "Our list of phases has no other structure of this formula, so none was compared.", "Without a U, r²SCAN can turn an insulating oxide or halide with moments into a metal.", "r²SCAN can give a metal moments that are too large, or that the real one lacks, and can choose the wrong order."], "caution": "Some of these results are doubtful; see the notes after them.", "structure": {"cell": {"a": 7.492, "c": 16.746}, "sites": [["K", "6c", 0, 0, 0.388], ["Ba", "3a", 0, 0, 0], ["Zn", "9d", 0.5, 0, 0.5], ["F", "18h", 0.1275, 0.8725, 0.1418], ["F", "18h", 0.1389, 0.8611, 0.7239]], "relaxed_in": "r²SCAN", "before_relaxation": {"source": "a calculated one from the Alexandria database", "space_group": "R-3m", "cell": {"a": 7.641, "c": 17.189}, "sites": [["K", "6c", 0, 0, 0.3844], ["Ba", "3a", 0, 0, 0], ["Zn", "9d", 0.5, 0, 0.5], ["F", "18h", 0.1274, 0.8726, 0.1421], ["F", "18h", 0.1411, 0.8589, 0.7235]]}}, "values": {"formation_energy_eV_per_atom": -2.698, "energy_above_hull_meV_per_atom": 32, "cohesive_energy_eV_per_atom": 3.74, "band_gap_eV": 0.0, "states_at_fermi_level_per_eV_per_atom": 0.2, "unenhanced_sommerfeld_coefficient_mJ_per_K2_per_mol_of_atoms": 0.48, "density_g_per_cm3": 3.91, "volume_Å3_per_atom": 15.08, "magnetic_order": "ferromagnetic", "kind_of_order_is_decided_in_this_method": false, "net_moment_μB_per_formula_unit": 2.0, "dimensions_of_bonding": 3, "is_polar": false, "nearest_neighbours_Å": {"Zn–F": 1.87, "K–F": 2.6, "Ba–F": 2.7}, "neighbours": {"K": "6 F (3 at 2.60 and 3 at 3.04 Å) [distorted KF₆ trigonal prism; 3 more F at 3.52 Å]", "Ba": "12 F (6 at 2.70 and 6 at 2.89 Å) [distorted BaF₁₂ icosahedron]", "Zn": "6 F (2 at 1.87 and 4 at 2.00 Å) [ZnF₆ octahedron, angles 86 to 94°]", "F1": "2 Zn at 2.00 Å (139° apart), 1 Ba at 2.89 Å and 1 K at 3.04 Å", "F2": "1 Zn at 1.87 Å, 1 K at 2.60 Å and 1 Ba at 2.70 Å"}, "shortest_distances_of_other_pairs_Å": {"Ba–Zn": 3.53, "Zn–Zn": 3.75, "K–K": 3.75}, "lowest_mixture_of_other_formulas": [{"formula": "K4Zn3F12", "space_group": "I4_1/amd", "share_of_atoms": 0.384, "formation_energy_eV_per_atom": -2.581, "structure_is_by_analogy": true}, {"formula": "Ba2Zn2F9", "space_group": "Pnma", "share_of_atoms": 0.361, "formation_energy_eV_per_atom": -3.174, "structure_is_by_analogy": true}, {"formula": "K3Zn5F15", "space_group": "P4/mbm", "share_of_atoms": 0.232, "formation_energy_eV_per_atom": -2.546, "structure_is_by_analogy": true}, {"formula": "F2", "space_group": "C2/c", "share_of_atoms": 0.023, "formation_energy_eV_per_atom": -0.048, "structure_is_from": "the Materials Project"}], "energy_above_that_mixture_meV_per_atom": 32}, "notes_on_the_results": {"notes": ["The states at the Fermi level are averaged over about 0.1 eV. Its bands overlap so little that this average may be what gives it most of them, so they and the Sommerfeld coefficient are only rough.", "Through its 12 F, Ba shares faces with 6 Zn. Through its 6 F, Zn shares faces with 2 Ba, and corners with 4 Zn (Zn–F–Zn 139°). That count leaves out K.", "The magnetic order is undecided, since the lowest states are too close to rank with confidence.", "It has no gap, as the valence and conduction bands overlap, by at least 0.06 eV."]}, "run_times": {"relaxation_and_ground_state": ["The learned potential PET-MAD, first guess at the structure, which DFT may not use (18 atoms): 14 s on 4 vCPUs (AMD EPYC).", "r²SCAN single point, 3 runs (18 atoms): from 15 s (4×4×4 k-mesh, light settings) to 25 s (4×4×4 k-mesh, spin-polarised, light settings) on 4 vCPUs (Intel Xeon), summing to 57 s.", "r²SCAN single point, 9 runs (spin-polarised): from 11 s (36 atoms, 32 k-points, light settings) to 38 s (36 atoms, 200 k-points) on 16 vCPUs (Intel Xeon), summing to 3.1 min.", "r²SCAN relaxation (18 atoms, 175 k-points, spin-polarised, 6 steps): 34 s on 16 vCPUs (Intel Xeon).", "r²SCAN single point with band energies, 3 runs (18 atoms, 400 k-points, spin-polarised): from 20 s (bands at 11 k-points) to 36 s (bands at 48 k-points) on 16 vCPUs (Intel Xeon), summing to 89 s.", "Together these used 87 vCPU-minutes."]}}